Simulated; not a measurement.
{"formula": "Y2MnCo", "space_group": "R3m", "property": "orbital make-up of the electronic states", "method": {"name": "r²SCAN+rVV10, with Löwdin's projections of the states", "program": "our DFT code", "known_error": "In our tests on 61 crystals, our DFT code and VASP agreed within 0.05 eV on a centre and 1 point on a share nine times in ten, but another choice of orbitals often changes a share by 10 to 60% of itself, and typically moves a centre by 0.1 eV, or by 0.3 for an early metal's d and 0.7 for a metal's p."}, "notes": ["Our DFT code projects the states on free atoms' orbitals, made orthogonal by Löwdin's method, and our own script averages over energy, so counts and shares are approximate.", "A shell's centre is the mean energy of the middle 80% of its filled states, over all its element's atoms, and its marks are the means around their 10% and 90% points. Its count includes its share of the bonds, so a formally empty shell has one too.", "Energies are from the Fermi level, and states are counted down to −12 eV, or −17 for Y 4d. A shell may have gaps between its marks, so its centre is a mean and needn't be a level. Weight in a distant band can pull a mark far out, and the centre too.", "Densities of states are of both spins, and are converged to about 5%, except beside narrow peaks and in dips. Those at the Fermi level are averaged over about 0.1 eV, so beside a steep edge they take in its tail.", "The rest of the states lies in shells that aren't named, such as most elements' outer s, or in no orbital, as between the atoms. Most metals' empty p shells aren't projected on, so their neighbours' counts and shares take in part of that weight.", "The d shell of Y is wide enough to take in part of the neighbours' states, so its weight in the filled states and at the Fermi level can be too high.", "The remaining notes are on the crystal's structure and ground state.", "r²SCAN puts the magnetic metals Cr, Fe and Co too low in energy beside many of their compounds, so one that has been made can seem unstable, most of all where that element is among its competing phases.", "r²SCAN+rVV10 can give a metal moments that are too large, or that the real one lacks, and can choose the wrong order."], "values": {"filled_shells": {"Y 4d": {"electrons_per_atom": 2.0, "centre_eV": -1.52, "lower_mark_eV": -3.3, "upper_mark_eV": -0.3}, "Mn 3d": {"electrons_per_atom": 5.8, "centre_eV": -2.22, "lower_mark_eV": -3.5, "upper_mark_eV": -0.5}, "Co 3d": {"electrons_per_atom": 7.9, "centre_eV": -1.74, "lower_mark_eV": -3.1, "upper_mark_eV": -0.7}}, "states_at_the_fermi_level_per_eV_per_atom": 0.48, "mean_states_per_eV_per_atom_in_ranges_from_the_fermi_level": {"−1.5 to 0 eV": 1.46, "−0.3 to 0 eV": 0.83, "0 to 0.3 eV": 0.61, "0 to 1.5 eV": 0.96}, "shares_at_the_fermi_level_percent": {"Y 4d": 38, "Mn 3d": 27, "Co 3d": 20, "the rest": 15}, "states_at_the_fermi_level_per_eV_per_atom_of_its_element": {"Y 4d": 0.37, "Mn 3d": 0.52, "Co 3d": 0.38}}, "structure": {"cell": {"a": 3.894, "c": 21.246}, "sites": [["Y", "3a", 0, 0, 0], ["Y", "3a", 0, 0, 0.1825], ["Mn", "3a", 0, 0, 0.4232], ["Co", "3a", 0, 0, 0.7634]], "relaxed_in": "r²SCAN+rVV10", "starting_structure": "a calculated one from the Alexandria database"}, "ground_state": {"method": "r²SCAN+rVV10", "program": "our DFT code", "energy_above_hull_meV_per_atom": 147, "magnetic_order": "antiferromagnetic"}, "notes_on_the_results": {"notes": ["Within 1.5 eV of the Fermi level the density of states, per eV and atom and averaged over about 0.1 eV, is highest (2.50) at −1.40 eV. It stays above half of that from −2.03 to −1.18 eV, which reaches beyond those 1.5 eV. Within 1.5 eV of the Fermi level it is lowest (0.44) at +0.05 eV."]}, "run_times": {"this_property": ["Our DFT code, r²SCAN+rVV10 single point with density of states (8 atoms, 11×11×11 k-mesh, 20×20×20 k-mesh for the density of states, spin-polarised): 1.8 min on 16 vCPUs (AMD EPYC)."]}}